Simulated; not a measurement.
{"formula": "Pt(HF2)F4", "space_group": "C2/m", "property": "relaxed structure and formation energy", "method": {"name": "r²SCAN+rVV10", "program": "our DFT code", "known_error": "On molecular and organic crystals with hydrogen in our tests, none with a Hubbard U, it put 14 formation energies 0.1 eV per atom below their measured enthalpies, and made volumes 5% too small, on average. Its competing phases and elements may have used any of our builds. Put on one zero, their energies agreed within 0.13 meV per atom in nine of ten, but about one magnetic run in fifty ended in another state."}, "notes": ["A learned potential took the relaxation's first steps, and DFT finished it. No distortion of lower symmetry was looked for, except any that an order of spins or orbitals brings, so the crystal may be unstable against one.", "The values with spin–orbit coupling rest on a further run, with no atom moved and the spins started along c. All the others leave it out. In our tests on six compounds, our DFT code and VASP differed by 0.01 eV per atom on average in the coupling's effect on the formation energy.", "The hull is built from a list of measured and predicted phases of these elements, in the same method. Most of those were relaxed by a learned potential and then loosely by DFT, which in a few left the potential's cell as it was.", "In our tests the cohesive energies of 22 transition metals missed by 0.4 eV per atom on average, and a compound carries its elements' errors in proportion.", "A label such as F1 counts that element's sites, in the structure's order.", "The formation energy is relative to fcc Pt, H₂ molecules and F₂ molecules.", "Our list of phases has no other structure of this formula, so none was compared.", "Its gap is called direct or indirect in the zone of the magnetic cell, which is twice as large as the crystal's primitive cell and folds its bands.", "Without a U, the gap in r²SCAN+rVV10 of a compound with moments on an open d shell can be several times too narrow.", "With spin–orbit coupling a gap in r²SCAN+rVV10 is usually too narrow, so it needn't be nearer the real one than the gap without.", "The magnetic orders were compared without spin–orbit coupling, which is strong on Pt, and can change which is lowest.", "r²SCAN+rVV10 can choose the wrong magnetic order, or give one to a crystal that really has none."], "values": {"formation_energy_eV_per_atom": -1.418, "energy_above_hull_meV_per_atom": 4, "cohesive_energy_eV_per_atom": 3.14, "band_gap_eV": 0.65, "gap_is_direct": false, "least_direct_gap_eV": 0.67, "density_g_per_cm3": 5.37, "volume_Å3_per_atom": 11.99, "magnetic_order": "antiferromagnetic", "kind_of_order_is_decided_in_this_method": true, "net_moment_μB_per_formula_unit": 0.0, "formation_energy_with_spin_orbit_eV_per_atom": -1.442, "band_gap_with_spin_orbit_eV": 0.54, "dimensions_of_bonding": 1, "is_polar": false, "nearest_neighbours_Å": {"H–F": 1.15, "Pt–F": 1.87}, "neighbours": {"Pt": "6 F (4 at 1.87 and 2 at 1.95 Å) [PtF₆ octahedron]", "H": "2 F at 1.15 Å (180° apart)", "F1": "1 H at 1.15 Å and 1 Pt at 1.95 Å", "F2": "1 Pt at 1.87 Å"}, "lowest_mixture_of_other_formulas": [{"formula": "PtF6", "space_group": "Pnma", "share_of_atoms": 0.438, "formation_energy_eV_per_atom": -1.25, "structure_is_from": "the Materials Project"}, {"formula": "PtF4", "space_group": "Fdd2", "share_of_atoms": 0.312, "formation_energy_eV_per_atom": -1.458, "structure_is_from": "the Materials Project"}, {"formula": "HF", "space_group": "Cmc2_1", "share_of_atoms": 0.25, "formation_energy_eV_per_atom": -1.678, "structure_is_from": "our own calculations"}], "energy_above_that_mixture_meV_per_atom": 4}, "structure": {"cell": {"a": 4.976, "b": 8.273, "c": 5.249, "beta": 117.4}, "sites": [["Pt", "2a", 0, 0, 0], ["H", "2c", 0, 0, 0.5], ["F", "4i", 0.1777, 0, 0.7364], ["F", "8j", 0.229, 0.3412, 0.7686]], "relaxed_in": "r²SCAN+rVV10", "before_relaxation": {"source": "a calculated one from the Alexandria database", "space_group": "C2/m", "cell": {"a": 5.407, "b": 8.888, "c": 5.402, "beta": 117.33}, "sites": [["Pt", "2a", 0, 0, 0], ["H", "2c", 0, 0, 0.5], ["F", "4i", 0.1599, 0, 0.7339], ["F", "8j", 0.2426, 0.3489, 0.778]]}}, "notes_on_the_results": {"notes": ["The strongest bonds, judged by their lengths, form chains, and the shortest contact between those is F–F at 2.69 Å."]}, "run_times": {"relaxation_and_ground_state": ["The learned potential PET-MAD, first guess at the structure, which DFT may not use (8 atoms): 15 s on 4 vCPUs (AMD EPYC).", "Our DFT code, r²SCAN+rVV10 single point, 11 runs (8 atoms): from 7 s (5×5×5 k-mesh, light settings) to 16 s (180 k-points, spin-polarised, light settings) on 4 vCPUs (Intel Xeon), summing to 2.1 min.", "Our DFT code, r²SCAN+rVV10 single point, 9 runs (spin-polarised): from 4 s (16 atoms, 75 k-points, light settings) to 8 s (16 atoms, 96 k-points, light settings) on 16 vCPUs (AMD EPYC), summing to 55 s.", "Our DFT code, r²SCAN+rVV10 relaxation, 6 runs (spin-polarised): from 7 s (8 atoms, 360 k-points, 2 steps) to 17 s (16 atoms, 256 k-points, 6 steps) on 16 vCPUs (AMD EPYC), summing to 73 s.", "Our DFT code, r²SCAN+rVV10 single point with band energies, 3 runs (16 atoms, spin-polarised): from 8 s (60 k-points, bands at 12 k-points) to 25 s (256 k-points, bands at 205 k-points) on 16 vCPUs (AMD EPYC), summing to 43 s.", "Our DFT code, r²SCAN+rVV10+SOC single point with band energies, 2 runs (16 atoms, 60 k-points): 17 s (bands at 12 k-points) and 18 s (with a search for the band edges over many further k-points) on 16 vCPUs (AMD EPYC).", "Together these used 64 vCPU-minutes."]}}